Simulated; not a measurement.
{"formula": "AlCrF6", "space_group": "P-31c", "property": "magnetic ground state among collinear orders", "method": {"name": "r²SCAN+U (U = 1 eV on Cr)", "program": "dft", "known_error": "On oxides and halides with a U in our tests, it told rightly whether a magnet has a net moment or is an antiferromagnet in 158 of 184, missed measured ordered moments by 0.3 μB on average, and gave an order to 10 of 11 that really have none. Its competing phases and elements may have used any of our builds. Put on one zero, their energies agreed within 0.13 meV per atom in nine of ten, but about one magnetic run in fifty ended in another state."}, "notes": ["The moments are spins alone, and a site's is that within a sphere whose radius is about 0.4 of its atom's shortest bond.", "In our tests on five chlorides and bromides, the gap in r²SCAN with a U was up to 1.5 eV too narrow. We have tested no fluoride, whose gap may be several eV too narrow."], "caution": "Some of these results are doubtful; see the notes after them.", "values": {"magnetic_order": "antiferromagnetic", "kind_of_order_is_decided_in_this_method": false, "net_moment_μB_per_formula_unit": 0.0, "site_moments_μB": {"Cr": [2.42, -2.42]}, "list_of_orders": [{"order": "the ground state's order (spins opposed in all of the Cr–Cr pairs at 4.36 Å and none at 4.73 Å)", "energy_meV_per_magnetic_atom": -0.1}, {"order": "spins opposed in half of the Cr–Cr pairs at 4.36 Å and none at 4.73 Å", "energy_meV_per_magnetic_atom": -0.1}, {"order": "parallel spins", "energy_meV_per_magnetic_atom": 0}, {"order": "spins opposed in all of the Cr–Cr pairs at 4.36 Å and 2/3 at 4.73 Å", "energy_meV_per_magnetic_atom": 0.1}]}, "structure": {"cell": {"a": 4.729, "c": 8.723}, "sites": [["Al", "2c", "1/3", "2/3", 0.25], ["Cr", "2b", 0, 0, 0], ["F", "12i", 0.0354, 0.3463, 0.1279]], "relaxed_in": "r²SCAN+U (U = 1 eV on Cr)", "starting_structure": "a calculated one from the Alexandria database"}, "ground_state": {"method": "r²SCAN+U", "program": "dft", "energy_above_hull_meV_per_atom": 26}, "notes_on_the_results": {"notes": ["By their coarse meshes of k-points, the list's energies can be several meV off.", "The lowest orders that were compared lie within 1 meV per magnetic atom of each other, so in this method the crystal would order only below about 10 K, if at all, unless other pairs of spins couple more strongly.", "Another structure of this formula, one from Alexandria in space group R-3, lies 20 meV per atom below the crystal.", "The magnetic order is undecided, since the lowest states are too close to rank with confidence. One of them has a net moment of 3.0 μB per formula unit, and the values are for another. Spins are opposed in all of the Cr–Cr pairs at 4.36 Å and in none at 4.73 Å. The spins form alternating (001) layers, 4.4 Å apart.", "This is the lowest state found from eight collinear starts. The list's distances and energies, per Cr, are from rougher runs with fewer k-points, on the structure relaxed from parallel spins. With the full k-points, and relaxed only where that promised a gain, this state lies 0.1 meV per Cr below parallel spins. Relaxing this order promised next to no gain, so its structure is the one to which the parallel start relaxed. The gap depends on the order: in r²SCAN+U and on the same k-points, another state, with a net moment of 3.0 μB per formula unit, has a gap that is 0.31 eV narrower. The list leaves out further states, from +0.1 up."]}}